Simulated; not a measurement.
{"formula": "Sr3GeO5", "space_group": "P4/ncc", "property": "point defect", "of": {"defect": "interstitial O"}, "method": {"name": "r²SCAN supercell at one k-point, searched from several starting structures in PBEsol, corrected for its size, and set against HSE06's band edges", "program": "VASP 6.6.1, with our DFT code for the band edges and the permittivity, and pydefect 0.10.1 for the correction"}, "notes": ["Charges from +2 to −2 were calculated, in a supercell of 72 atoms whose images lie 10.0 Å apart. There, at one mean-value k-point, away from Γ, VASP relaxed 15 defect structures with PBEsol, and then, with r²SCAN, the best at each charge that the defect held. A relaxation stops, often at its first step in the second functional, once it is predicted to gain under 4 meV more in the first or 8 meV in the second, and that gain is counted. One that runs out of steps may have up to 50 meV left. The size correction (after Kumagai and Oba) uses a static permittivity of 11.0 to 14.0 by axis.", "Each charge's spin was chosen at a k-point that splits degenerate levels, and in PBEsol unless another came close there, so a higher one may be the true one. Only its likeliest places were calculated, so a lower one may have been missed. Only the nearest neighbours are listed, so longer bonds may be left out.", "The remaining notes are on the crystal's structure and ground state.", "The gap in r²SCAN is typically 20 to 30% too narrow, by our tests."], "caution": "Some of these results are doubtful; see the notes after them.", "structure": {"origin_choice": 2, "cell": {"a": 7.073, "c": 11.117}, "sites": [["Sr", "4c", 0.25, 0.25, -0.0114], ["Sr", "8f", 0.0559, 0.9441, 0.25], ["Ge", "4b", 0.75, 0.25, 0], ["O", "4c", 0.25, 0.25, 0.2079], ["O", "16g", 0.163, 0.5755, 0.4023]], "relaxed_in": "r²SCAN", "starting_structure": "a calculated one from the Materials Project"}, "values": {"stable_charges": null, "transition_levels": null, "formation_energy_with_fermi_level_at_valence_band_top_eV": null, "formation_energy_with_fermi_level_in_mid_gap_eV": null}, "ground_state": {"method": "r²SCAN", "program": "our DFT code", "energy_above_hull_meV_per_atom": 6, "magnetic_order": "none"}, "notes_on_the_results": {"notes": ["The band edges are HSE06's, by our DFT code, 4.6 eV apart. Aligned by the mean electrostatic potential, HSE06's valence-band top lies 0.75 eV below r²SCAN's, and its conduction-band bottom 0.21 eV above r²SCAN's, whose gap is 3.67 eV with the supercell's settings. Unless it is said below, a deep level stays put while those edges move, so its depth changes by that edge's shift.", "The defect's levels aren't settled, since at a charge of +2 a run didn't finish or didn't settle.", "The study goes on without counting those runs of the defect, so none of the numbers below is settled. That leaves no calculated state at a charge of +2, though one there may be stable. It may lie far lower, so any formation energy below may be far too high, and any charge beyond those that were calculated is a guess. As the Fermi level rises through the gap, the defect's charge goes from +1 to 0, then −2. (+1/0) lies 0.83 eV above the valence-band top and 3.80 eV below the conduction-band bottom. (0/−2) lies 2.50 eV above the valence-band top and 2.12 eV below the conduction-band bottom. It takes more than one electron at once (negative U), and there the charge −1 lies 0.10 eV higher with its hole self-trapped (and its self-interaction taken out).", "At a charge of −2, it has 1 Ge at 1.83 Å and 3 Sr at 2.29 to 2.45 Å, and one O atom has moved 0.9 Å away from it. At a charge of 0, it has 1 O at 1.51 Å. At a charge of +1, with one unpaired electron and 86% of the atoms' spin on two O, it has 1 O at 1.35 Å.", "Formation energy, not settled: 1.18 eV with the Fermi level in mid-gap (0.35 eV at the valence-band top and −3.06 eV at the conduction-band bottom), under the conditions of growth that favour the defect most, with a chemical potential, counted from the element at 0 K, of −1.10 eV for O, in equilibrium with O₂ gas at 1000 K and 1 bar. Under the conditions that favour it least, it costs 2.56 eV more. Where the energy is below zero, the defect would form until it had moved the Fermi level. These energies put the crystal 6 meV per atom above its competing phases of other formulas, which is within the functional's error, so it is taken as level with them, which narrows the chemical potentials' range or fixes them.", "At a charge of −1 the defect can capture an electron from the conduction-band bottom, which frees 2.22 eV. Its luminescence isn't settled, since its levels aren't, so these numbers are only for information. The atoms then move, by 3.5 amu^½ Å in mass-weighted distance, and give 1.57 eV to phonons, so the emission peaks at 0.66 eV. Of that relaxation, 0.41 eV is the correction for the cell's size, mostly for the ions' polarisation beyond it. The motion and its forces are only those within the cell. By the forces that set off that motion, the phonons' mean energy is 69 meV, and so the Huang–Rhys factor is 23. That makes the band 0.78 eV wide at half its height in the cold, and 0.83 eV at 300 K. The two states' parabolas cross 0.07 eV up, which is the classical barrier to capture without light. Any error in HSE06's gap passes into these energies. This capture is at the level (−1/−2), 2.40 eV above the valence-band top and 2.22 eV below the conduction-band bottom. That isn't among the levels above, since the state at a charge of −1 misses being stable by 0.10 eV where it comes nearest. In that state the hole traps itself. It is shared by two O, which close from 2.42 to 2.09 Å and hold 44% and 42% of its orbital.", "At a charge of +2 at least one starting structure didn't settle, or rearranged the whole cell, and is left out.", "The remaining notes are on the crystal's structure and ground state.", "The crystal's relaxation moved far from the starting structure."], "on_the_method": {"known_error": "This sort of defect wasn't checked systematically, but donors' levels deeper than 0.1 eV were 0.4 eV from measured ones on average, and anion vacancies' 0.6 eV; formation energies were 0.5 eV off for Schottky and Frenkel pairs, nearly all in halides, and a like calculation of neutral oxygen vacancies was 0.8 eV off."}}, "run_times": {"this_property": ["Our DFT code, r²SCAN single point (36 atoms, 16 k-points): 11 s on 4 vCPUs (AMD EPYC).", "Our DFT code, HSE06 single point with band energies (36 atoms, 18 k-points, bands at 1 k-point): 2.1 min on 16 vCPUs (AMD EPYC).", "Our DFT code, r²SCAN single point with band energies (36 atoms, 32 k-points, bands at 4 k-points): 17 s on 4 vCPUs (AMD EPYC).", "Our DFT code, r²SCAN DFPT Γ-point phonons, permittivity and Born charges with their ground state (36 atoms, 16 k-points, further k-points of its own for the field's response): 82 s on 16 vCPUs (AMD EPYC).", "pydefect, finite-size charge corrections, 18 runs: 2 to 3 s each on 4 vCPUs, summing to 40 s.", "Its runs, timed or not, include those on the perfect crystal, and any on an element, but not those behind its hull of competing phases."]}}